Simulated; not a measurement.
{"formula": "Ru2HfSn", "space_group": "Fm-3m", "property": "the formation energy and the cohesive energy", "method": {"name": "the RPA on formation and cohesion, starting from the crystal as relaxed in r²SCAN", "program": "VASP 6.6.1", "as_run": ["VASP calculated the energy by the RPA, with exact exchange, on r²SCAN's orbitals, for the structure that r²SCAN relaxed, and moved no atom."], "by_quantity": ["formation energy: RPA; from white Sn", "cohesive energy: RPA"], "in_general": "Exact exchange plus correlation in the random-phase approximation (RPA), on r²SCAN's orbitals, for the relaxed crystal, its elements and most free atoms, without vibrations. It takes metals and magnets. In our tests it missed 41 measured formation enthalpies by 0.05 eV per atom on average, and r²SCAN by 0.07. Twelve light insulators' cohesive energies were 0.1 to 0.4 eV per atom below the measurements in Goldzak et al. (2022). VASP gives the exchange and correlation energies. In a second check, our DFT code repeats them for the crystal and most elements, but no free atom. Our own scripts combine and extrapolate runs with several cutoffs, k-meshes, boxes and frozen cores.", "caveats": ["The error is judged from the changes with the k-mesh and from tests against a second program. The cohesive energy's error also has an allowance for the free atoms, which is largest, and partly a guess, for an open d shell. Both errors leave out the RPA's own error.", "The RPA's orbitals, r²SCAN's and not PBEsol's, were chosen here partly because they matched measured energies and volumes slightly better, in tests that may have included this crystal."]}, "notes": ["VASP calculated the energy by the RPA, with exact exchange, on r²SCAN's orbitals, for the structure that r²SCAN relaxed, and moved no atom.", "The exact exchange has a correction for the frozen outer core of Sn, from separate runs with and without those shells in the valence.", "The error is judged from the changes with the k-mesh and from tests against a second program. The cohesive energy's error also has an allowance for the free atoms, which is largest, and partly a guess, for an open d shell. Both errors leave out the RPA's own error. The calculations went as far as 125 k-points for Ru₂HfSn, with reduced cutoffs on the finest mesh."], "structure": {"cell": {"a": 6.403}, "sites": [["Ru", "8c", 0.25, 0.25, 0.25], ["Hf", "4a", 0, 0, 0], ["Sn", "4b", 0.5, 0.5, 0.5]], "relaxed_in": "r²SCAN", "starting_structure": "a calculated one from the Materials Project"}, "values": {"formation_energy_by_the_RPA_in_eV_per_atom": "-0.73 (from white Sn)", "cohesive_energy_by_the_RPA_in_eV_per_atom": 6.42}, "notes_on_the_results": {"notes": ["Formation energy by the RPA: −0.73 ± 0.03 eV per atom, from hcp Ru (space group P6_3/mmc), hcp Hf (space group P6_3/mmc) and white Sn (space group I4_1/amd), whose energies were found beforehand. Solid Ru, Hf and Sn are as r²SCAN+rVV10 relaxed them.", "r²SCAN itself gives a formation energy of −0.683 eV per atom, from grey Sn (space group Fd-3m). From the RPA's forms of the elements it would give about −0.71.", "Cohesive energy by the RPA: 6.42 ± 0.15 eV per atom, from free atoms, without zero-point motion. For comparison, it gives 6.6 ± 0.3 for hcp Ru, 6.3 ± 0.3 for hcp Hf and 3.28 for white Sn, in eV per atom.", "r²SCAN itself gives a cohesive energy of 6.24 eV per atom. On the same structure as the RPA, exact exchange alone gives 1.4 eV per atom. All of these leave out spin–orbit coupling, which lowers a free atom of Hf or Sn, whose shell is open. That alone would make a measured cohesive energy lower."], "on_the_method": {"uncertainty_of_the_calculation": {"formation energy": "0.03 eV per atom", "cohesive energy": "0.15 eV per atom"}}}, "run_times": {"this_calculation": ["Choice of k-meshes: 1 s on 4 vCPUs (AMD EPYC).", "VASP, r²SCAN ground state (4 atoms, 18×18×18 k-mesh): 2.3 min on 16 vCPUs (AMD EPYC).", "VASP, RPA@r²SCAN total energy with its ground state (4 atoms, 3×3×3 k-mesh, 460 eV cutoff, all bands, 307 eV response cutoff): 8.8 min on 32 vCPUs (Intel Xeon).", "VASP, EXX@r²SCAN energy with its ground state, 2 runs (4 atoms, 3×3×3 k-mesh): 32 to 35 s each on 16 vCPUs (AMD EPYC).", "VASP, RPA@r²SCAN total energy at reduced cutoffs with its ground state, 2 runs (4 atoms, 380 eV cutoff, bands to 216 eV, 148 eV response cutoff): 1.9 min (3×3×3 k-mesh) and 4.7 min (4×4×4 k-mesh) on 16 vCPUs (Intel Xeon).", "VASP, RPA@r²SCAN total energy at reduced cutoffs with its ground state (4 atoms, 5×5×5 k-mesh, 380 eV cutoff, bands to 216 eV, 148 eV response cutoff): 9.3 min on 32 vCPUs (Intel Xeon).", "Together these used 12 vCPU-hours."]}}